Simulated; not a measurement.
{"formula": "C9H20ClO3PV", "space_group": "P-1", "property": "refractive index and optical absorption", "method": {"name": "r²SCAN+rVV10 by independent particles, moved to HSE06's gap, without excitons, local fields, phonons or spin–orbit coupling", "program": "dft", "known_error": "We have no test on magnets, and in our tests on 54 other crystals with direct gaps over 1.2 eV, it missed the refractive index measured below the gap by 3% on average."}, "notes": ["In a magnet one shift for all transitions is crude, and those within an ion's own shell, which colour many such crystals, are missing.", "The onsets share the error of HSE06's gap. In our tests on seven magnetic oxides of Ti or V, HSE06's gap was 0.9 to 2.2 eV wider than the measured one.", "Coordinates of k are in the reciprocal axes of the conventional cell.", "The remaining notes are on the crystal's structure and ground state.", "Without a U, the gap in r²SCAN+rVV10 of a compound with moments on an open d shell can be several times too narrow.", "r²SCAN+rVV10 can choose the wrong magnetic order, or give one to a crystal that really has none."], "caution": "Some of these results are doubtful; see the notes after them.", "structure": {"cell": {"a": 8.308, "b": 8.732, "c": 10.022, "alpha": 118.86, "beta": 100.99, "gamma": 92.31}, "sites": [["V", "2i", 0.1165, 0.0024, 0.1473], ["H", "2i", 0.0037, 0.6431, 0.264], ["H", "2i", 0.051, 0.3919, 1.0063], ["H", "2i", 0.1067, 0.4352, 0.6416], ["H", "2i", 0.1738, 0.52, 0.8458], ["H", "2i", 0.1073, 0.7223, 0.6382], ["H", "2i", 0.1892, 0.4359, 0.1832], ["H", "2i", 0.1776, 0.8343, 0.4468], ["H", "2i", 0.1989, 0.1672, 0.571], ["H", "2i", 0.2608, 0.4875, 1.0518], ["H", "2i", 0.2438, 0.8051, 0.8252], ["H", "2i", 0.3077, 0.6631, 0.653], ["H", "2i", 0.3633, 0.7481, 0.4718], ["H", "2i", 0.3707, -0.0335, 0.5048], ["H", "2i", 0.4299, 0.2889, 0.1817], ["H", "2i", 0.4392, 0.399, 0.6886], ["H", "2i", 0.4469, 0.4302, 0.8773], ["H", "2i", 0.4337, -0.022, 0.7601], ["H", "2i", 0.4174, 0.071, 1.0275], ["H", "2i", 0.4913, 0.251, 1.0092], ["H", "2i", 0.4966, 0.2327, 0.7323], ["C", "2i", 0.1199, 0.4005, 0.7337], ["C", "2i", 0.1787, 0.3931, 1.0595], ["C", "2i", 0.2302, 0.256, 0.6987], ["C", "2i", 0.2252, 0.2084, 0.9833], ["C", "2i", 0.2368, 0.7712, 0.7039], ["C", "2i", 0.304, 0.8665, 0.5181], ["C", "2i", 0.3057, 0.9264, 0.6894], ["C", "2i", 0.4023, 0.2053, 1.0547], ["C", "2i", 0.4145, 0.3322, 0.7524], ["P", "2i", 0.184, 0.1054, 0.7665], ["O", "2i", 0.0024, 0.9679, 0.2905], ["O", "2i", 0.1083, 0.0933, 0.9976], ["O", "2i", 0.239, 0.8595, 0.1008], ["Cl", "2i", 0.2564, 0.2659, 0.3628]], "relaxed_in": "r²SCAN+rVV10", "starting_structure": "a measured one from the Crystallography Open Database"}, "values": {"refractive_index_at_long_wavelengths": 1.63, "electronic_permittivity": 2.67, "refractive_index_at_589_nm": 1.65, "refractive_index_at_589_nm_by_polarisation": {"at 15° from c": 1.63, "at 40° from a": 1.64, "at 47° from b": 1.68}, "birefringence_at_long_wavelengths": 0.046, "birefringence_at_589_nm": 0.049, "abbe_number": 58, "onset_of_direct_absorption_at_1_per_μm_eV": 4.58, "onset_above_band_gap_eV": 0.05, "onset_of_direct_absorption_at_10_per_μm_eV": 6.5, "direct_absorption_at_589_nm_per_μm": 0, "efficiency_of_an_ideal_solar_cell_0.5_μm_thick_by_direct_absorption_percent": 0.0}, "ground_state": {"method": "r²SCAN+rVV10", "program": "dft", "energy_above_hull_meV_per_atom": 85, "magnetic_order": "ferromagnetic", "kind_of_order_is_decided_in_this_method": false}, "notes_on_the_results": {"notes": ["Every transition is moved up by 2.07 eV, which makes the least direct gap 4.53 eV, as in HSE06. That is also its band gap.", "The transition across r²SCAN+rVV10's least direct gap, at the zone-boundary point k = (0.5, 0.5, −0.5), is forbidden or nearly so: its Kane energy 2|p|²/m is under 0.01 eV. The first transition at that point whose mean Kane energy is 1 eV or more lies 2.96 eV higher.", "Some polarisation reaches 1 per μm at 4.56 eV, but from 5.29 to 5.79 eV none does, and only at 6.54 eV do they all. The first polarisation lies at 42° from b and the last at 36° from a, 75° apart. In between, the strongest absorption falls back to 0.00 per μm, at 6.06 eV.", "Up to 12 eV, the mean ε₂, smoothed by 0.1 eV, has peaks of 0.49 at 6.6 eV, 1.9 at 8.6 eV and 2.0 at 9.8 eV.", "A weaker band lies below the main absorption, and the onset at 1 per μm may be either's.", "The remaining notes are on the crystal's structure and ground state.", "The crystal's relaxation moved far from the starting structure.", "Its volume ends 8% smaller than in the measured structure from which it began. The calculation leaves out thermal and zero-point expansion.", "The magnetic order is undecided, since the lowest states are too close to rank with confidence."]}, "run_times": {"this_property": ["HSE06 single point with band energies (70 atoms, 12 k-points, bands at 4 k-points, spin-polarised): 1.9 min on 32 vCPUs (Intel Xeon).", "r²SCAN+rVV10 single point with independent-particle optics (70 atoms, 96 k-points, 48-point k-mesh for the optics, 268 bands, k·p interpolation between the k-points, spin-polarised): 4.7 min on 16 vCPUs (Intel Xeon).", "r²SCAN+rVV10 single point with independent-particle optics (70 atoms, 96 k-points, 1 k-point for the optics, 99 empty bands, spin-polarised): 81 s on 16 vCPUs (AMD EPYC).", "Together these used 2.6 vCPU-hours."]}}